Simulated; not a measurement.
{"formula": "Bi2Pd(SeO3)4", "space_group": "P2_1/c", "property": "surface energy and band edges", "of": {"face": "(1 0 0)", "termination": "O, with BiO at 0.20 Å beneath it as cut"}, "method": {"name": "r²SCAN on a slab, with HSE06 for the band edges that are marked so", "program": "dft", "known_error": "In our tests on ten faces, ionisation energies were on average 0.4 eV off in HSE06 and 0.8 in r²SCAN, and up to 1.1 and 1.7 too low (MgO), and seven faces' affinities 0.3 and 0.4 eV off on average, and up to 0.9 and 1.2; the surface energy is untested."}, "notes": ["The band edges are the crystal's own, and leave out the face's states in the gap.", "The cut breaks 13.6 Bi–O (2.36 to 2.65 Å) bonds per nm², for the two new faces together.", "The slab is bare and stoichiometric. A learned potential (PET-OMat) chose its cut and starting positions, from which r²SCAN relaxed it, with its middle held. A reconstruction may have been missed."], "caution": "Some of these results are doubtful; see the notes after them.", "structure": {"cell": {"a": 10.84, "b": 7.235, "c": 8.133, "beta": 109.7}, "sites": [["Bi", "4e", 0.4063, 0.122, 0.2563], ["Pd", "2a", 0, 0, 0], ["Se", "4e", 0.135, 0.1703, 0.3876], ["Se", "4e", 0.3151, 0.6738, 0.3633], ["O", "4e", 0.0647, 0.119, 0.8201], ["O", "4e", 0.1557, 0.0984, 0.194], ["O", "4e", 0.2963, 0.2178, 0.4802], ["O", "4e", 0.3257, 0.6166, 0.5698], ["O", "4e", 0.4078, 0.5151, 0.3044], ["O", "4e", 0.427, 0.6445, 0.9194]], "relaxed_in": "r²SCAN", "starting_structure": "a calculated one from the Materials Project", "slab": {"atoms": 114, "thickness_A": 30.6, "surface_cell": {"a": 7.23, "b": 8.13, "gamma": 90.0}}}, "values": {"surface_energy_J_per_m2": 0.44, "ionisation_energy_eV": 6.63, "electron_affinity_eV": 4.32, "ionisation_energy_hse06_eV": 7.61, "electron_affinity_hse06_eV": 3.73, "gap_at_face_eV": 2.21, "empty_surface_states_below_conduction_bottom_eV": 0.1, "tensile_surface_stress_averaged_over_directions_N_per_m": 0.1, "outer_atoms_move_out_from_slab_middle_A": {"O": 0.0}}, "ground_state": {"method": "r²SCAN", "program": "dft", "energy_above_hull_meV_per_atom": 0, "magnetic_order": "none"}, "notes_on_the_results": {"notes": ["Relaxing moves O atoms by up to 1.7 Å, so the values are of a face that has rearranged, and may no longer end as it was cut.", "The values leave out spin–orbit coupling, which takes the crystal's gap from 2.31 to 2.22 eV, and can move both band edges.", "The remaining notes are on the crystal's structure and ground state.", "Without spin–orbit coupling, a wide gap in r²SCAN of an oxide of Bi is typically within about 10% of the measured edge of absorption."]}, "run_times": {"this_property": ["The learned potential PET-OMat, first guess at the structure, which DFT may not use (38 atoms): 17 s on 4 vCPUs (AMD EPYC).", "The learned potential PET-OMat, screening and relaxations of candidate slabs, 5 runs: from 2.1 min (at most 128 atoms, 1 face) to 12 min (at most 128 atoms, 13 faces) on 16 vCPUs, summing to 29 min.", "r²SCAN single point, 16 runs: from 8 s (38 atoms, 24 k-points) to 14 min (190 atoms, 21 k-points, cell with vacuum) on 16 vCPUs, summing to 38 min.", "r²SCAN relaxation in a fixed cell, 4 runs (6 k-points, cell with vacuum): from 40 s (76 atoms, 6 steps) to 2.2 min (114 atoms, 8 steps) on 16 vCPUs (AMD EPYC), summing to 5.7 min.", "r²SCAN single point with band energies, 2 runs (114 atoms, cell with vacuum): 1.7 min (9 k-points, bands at 16 k-points) and 2.4 min (6 k-points, bands at 14 k-points) on 16 vCPUs (AMD EPYC).", "r²SCAN single point with band energies, 2 runs (38 atoms, bands at 1 k-point): 25 s (12 k-points) and 29 s (18 k-points) on 4 vCPUs (AMD EPYC).", "HSE06 single point with band energies (38 atoms, 18 k-points, bands at 1 k-point): 38 s on 32 vCPUs (AMD EPYC).", "HSE06 single point, 2 runs (76 atoms, 4 k-points, cell with vacuum): 2.0 to 3.8 min each on 16 vCPUs.", "Together these used 22 vCPU-hours.", "These runs were for 4 cuts of its faces together."]}}